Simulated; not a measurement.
{"formula": "Zn2MoO4(TeO3)", "space_group": "P2_1", "property": "point defect", "of": {"defect": "Co on Zn's site", "site": ["Zn", "2a", 0.0233, 0, 0.2616]}, "method": {"name": "HSE06 supercell at one k-point, with the atoms held where r²SCAN left them after a search in PBEsol, and corrected for its size", "program": "VASP 6.6.1, with our DFT code for the band gap and the permittivities, and pydefect 0.10.1 for the correction", "known_error": "Twelve levels of V to Ni in five semiconductors, none an oxide or halide, lay 0.2 eV too near the valence band on average and up to 0.75."}, "notes": ["Where Co has a partly filled d or f shell, its levels are less sure, since its structures and spins come from semilocal functionals, and a hybrid too can misplace such a shell.", "Only the nearest neighbours are listed, so longer bonds may be left out.", "In such a compound of Mo, HSE06's gap may be too wide as well as too narrow, and the levels' depths err with it.", "The remaining notes are on the crystal's structure and ground state.", "In a wide-gap oxide of Ti, V, Nb, Ta, Mo or W, the gap in r²SCAN is typically 0 to 15% below the measured edge of absorption, by our tests."], "caution": "Some of these results are doubtful; see the notes after them.", "values": {"host_band_gap_eV": 4.8, "stable_charges": [1, 0], "transition_levels": [{"charges": "+1/0", "above_valence_band_eV": 1.38, "below_conduction_band_eV": 3.42}]}, "structure": {"cell": {"a": 5.163, "b": 8.43, "c": 7.267, "beta": 99.53}, "sites": [["Zn", "2a", 0.0233, 0, 0.2616], ["Zn", "2a", 0.4476, 0.176, 0.9859], ["Mo", "2a", 0.4227, 0.67, 0.4832], ["Te", "2a", 0.0141, 0.8886, 0.8574], ["O", "2a", 0.1882, 0.346, 0.954], ["O", "2a", 0.2057, 0.6972, 0.8689], ["O", "2a", 0.2212, 0.5204, 0.5522], ["O", "2a", 0.2454, 0.8484, 0.4473], ["O", "2a", 0.2522, 0.9891, 0.0487], ["O", "2a", 0.2872, 0.1935, 0.3453], ["O", "2a", 0.4966, 0.1096, 0.7337]], "relaxed_in": "r²SCAN", "starting_structure": "a measured one from the Crystallography Open Database"}, "ground_state": {"method": "r²SCAN", "program": "our DFT code", "energy_above_hull_meV_per_atom": 0, "magnetic_order": "none"}, "notes_on_the_results": {"notes": ["Charges from +3 to −1 were calculated, in a supercell of 66 atoms whose images lie 9.6 Å apart. There, at one mean-value k-point, away from Γ, VASP relaxed 27 defect structures with PBEsol, and then, with r²SCAN, the best at each charge that the defect held. A relaxation stops, often at its first step in the second functional, once it is predicted to gain under 4 meV more in the first or 8 meV in the second, and that gain is counted. One that runs out of steps may have up to 50 meV left. The size correction (after Kumagai and Oba) uses a static permittivity of 9.0 to 11.9 by axis. Of two sites it is on the one that is lowest at a charge of +1, by 0.96 eV in PBEsol. Its other charges were started only there, and on another site its levels may differ.", "VASP then ran HSE06 on four of the defect's structures and on the perfect cell, with the atoms held. Those are the states that were stable in r²SCAN or might become so, with any other spin that lay lowest in PBEsol but that neither of the two could hold, and the hybrid hasn't tested any other charge. The valence-band top is the perfect cell's highest level, moved by r²SCAN's step from its k-point to the true top, and the gap of 4.8 eV is HSE06's by our DFT code. These values leave out spin–orbit coupling, which hardly changes the ground state's gap.", "As the Fermi level rises through the gap, the defect's charge goes from +1 to 0. (+1/0) lies 1.38 eV above the valence-band top and 3.42 eV below the conduction-band bottom. No negative state was found to be stable in the gap (though the crossing (0/−1) lies only 0.10 eV inside the conduction band).", "Counting from the valence-band top, the study from r²SCAN's energies, in the same gap, has (+2/+1) at 0.62 eV; (+1/0) at 1.70 eV; (0/−1) at 4.16 eV.", "At a charge of +1, with four unpaired electrons and 81% of the atoms' spin on one Co, it has 6 O at 1.92 to 2.16 Å, where Zn had 6 O at 2.01 to 2.18 Å. At a charge of 0, with three unpaired electrons and 93% of the atoms' spin on one Co, it has 6 O at 2.00 to 2.24 Å, where Zn had 6 O at 2.01 to 2.18 Å.", "In r²SCAN another spin lay about as low at a charge of +2 and +1. The hybrid may not have been run with that spin, so such a charge may be more stable than it seems here."]}, "run_times": {"this_property": ["Our DFT code, r²SCAN single point (22 atoms, 36 k-points): 15 s on 4 vCPUs (AMD EPYC).", "Our DFT code, HSE06 single point with band energies (22 atoms, 20 k-points, bands at 1 k-point): 78 s on 16 vCPUs (AMD EPYC).", "Our DFT code, r²SCAN single point with band energies (22 atoms, 72 k-points, bands at 4 k-points): 12 s on 16 vCPUs (AMD EPYC).", "Our DFT code, r²SCAN DFPT Γ-point phonons, permittivity and Born charges with their ground state (22 atoms, 36 k-points, further k-points of its own for the field's response): 92 s on 16 vCPUs (AMD EPYC).", "pydefect, finite-size charge corrections, 35 runs: 2 to 4 s each on 4 vCPUs, summing to 77 s.", "Its runs, timed or not, include those on the perfect crystal, and the semilocal search for the defect's structures."]}}